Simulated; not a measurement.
{"property": "formation energy and charge levels of a defect in a 2D semiconductor or insulator", "host": "monolayer PtS₂ (1T)", "formula": "PtS2", "defect": "Co on a site of Pt", "symbol": "Co_Pt", "series": ["Atoms on a site of Pt, in monolayer PtS₂, with what is put in changing", "Monolayers with Co on the site of a cation, with the host changing"], "method": "Plane-wave PAW DFT in our DFT code, on a free-standing monolayer that repeats only in its plane, with no symmetry and no vibrations. r²SCAN+rVV10 made 62 rough relaxations in a cell of 36 sites at one k-point, from different sites, remade bonds, random moves and net spins, and from the lowest neutral shapes among 120 relaxations in the learned potential PET-MAD and in another. r²SCAN+rVV10 relaxed the lowest few at each charge in the main cell of 75 sites at Γ, and HSE06, which has no dispersion here, relaxed the lowest few of those, and each charge's shape at the next. r²SCAN+rVV10 also tried HSE06's lowest. rev-vdW-DF2 relaxed only r²SCAN+rVV10's lowest, or failing that HSE06's. Each of these three functionals has its own lattice, which is held. Forces were brought under 0.025 eV/Å. The charges from −2 to +2 were tried. The screened hybrid is a single point on HSE06's structure. It is r²SCAN with a share of exact exchange that follows the sheet's calculated screening, from 7% at short range to 100% at long range. Spin–orbit coupling is only in the values that name it, which are single points with any moment along the normal. Each listed charge's lowest state in the main cell was tested by our DFT code's search for lower electronic states. A charged cell is corrected to a lone defect by our own form of the dielectric-slab correction (after Komsa and others, Phys. Rev. X 4, 031044), with r²SCAN+rVV10's static polarisabilities and the far atoms' potentials.", "lab_check_and_known_error": "This kind missed its lab check for levels, sites and ionisation energies, and passed it for the type of doping. The levels were measured by tunnelling in Mo and W dichalcogenides on substrates, while these sheets are free, and are themselves uncertain by 0.1 to 0.35 eV. With spin–orbit shifts added, HSE06's one-electron levels missed 21 measured depths by 0.30 eV on average (14% of the gap, against a mark of 10%), mostly by being shallower, and ordered 87% of clearly different pairs rightly. Its charge transition levels missed 12 by 0.29 eV (15%), the screened hybrid's by 0.27 (14%), and both ordered only 55% rightly. HSE06 had the measured type of doping in 24 of 26 cases, and the site, shape or spin in 10 of 14, some of them measured on thicker crystals, and two hosts' ionisation energies missed by 3% on average. Before doubtful measurements were set aside those were 25 of 29, 10 of 15 and, for three hosts, 6%. No formation energy was checked against a measurement. In r²SCAN+rVV10, and mostly in Mo and W dichalcogenides, a cell about twice as large moved formation energies and levels by 0.02 eV on average (under 1% of the mean energy or gap), though a shallow carrier's can move by 0.2. In that functional VASP repeated 49 formation energies to 0.02 eV on average (0.7% of their mean size), and 99 levels to under 0.01 eV (0.3% of the gap). In 59 cases from across this kind, a search with three times the starts found an HSE06 state that was over 0.1 eV lower (4% of a typical gap) at 10 of 195 charges, by up to 0.85 eV, though at none in a Mo or W dichalcogenide.", "definitions": "A defect counts as named while its guests stay near their sites and no other atom leaves its own by most of a bond. Other defects of the same atoms, such as swaps, weren't searched in full. Charge transition levels are thermodynamic, between the lowest shapes and spins found at each charge, and include the weakly screened energy of charging a sheet in vacuum. Of the band gaps, only the screened hybrid's and G₀W₀'s have that energy too, so a level just beyond another method's edge (a negative depth) can be inside a free sheet's gap. The screened hybrid's depths can be a few tenths of an eV too large, as its gap is mostly wider than G₀W₀'s and lacks spin–orbit coupling. A substrate or a dielectric would narrow the gap, and make donors and acceptors shallower. A carrier spreads over the cell if its mean weight on the outer half of the atoms is over 60% of that on all. A charge that is only such a carrier isn't counted, and a method that doesn't hold a charge has no value for its levels. A defect that is positive at mid-gap acts as a donor, and one that is negative as an acceptor, while a neutral one may still be a deep trap. There two charges are given where a level lies within 0.1 eV, and a neutral defect's spread carrier counts as given up. The screening length is 2π times the in-plane polarisability. One-electron levels are Kohn–Sham eigenvalues above that method's valence band, aligned by the far atoms with no charge correction. They're among the ten bands on either side of the last filled one, less those that spread over the cell. Without spin or spin–orbit coupling each holds two electrons. HSE06's solid reservoirs have r²SCAN+rVV10's cells, which are scaled to its own minimum unless they hold layers, chains or molecules. In a limit that is rich in one of the host's elements, the monolayer sets the other's, and no further compound is considered. A method in which the monolayer is unstable against its elements has no such limits. Heights count from the bent sheet, and nearest atoms are in Å from the defect's middle, with z along the normal. Moments are Hirshfeld's. A small v is a vacancy.", "notes": ["HSE06 suits metals poorly, so its formation energies that rest on metallic Pt are less sure, though the levels don't rest on that. In HSE06, r²SCAN+rVV10 and rev-vdW-DF2 that metal has a cohesion of about 4.9, 6.1 and 5.9 eV an atom.", "The functionals differ over magnetic metals, and HSE06 suits them least, so formation energies from metallic Co are less sure, though the levels don't rest on that. In HSE06, r²SCAN+rVV10 and rev-vdW-DF2 that metal has 2.0, 1.7 and 1.6 μB, and a cohesion of 3.2, 4.9 and 5.2 eV an atom.", "Co_Pt(+1) has opposed moments in HSE06, which favours them, so it may be a broken-symmetry stand-in for the true spin state. Its largest moment is 1.7 μB there, and 1.1 in r²SCAN+rVV10.", "In HSE06 the level to the charge +2 lies well inside the valence band, and isn't listed.", "At the charge -2, r²SCAN+rVV10 didn't hold a further electron at the defect.", "In the screened hybrid the charge +1 is stable over less than 0.15 eV, which is within the method's error."], "host_values": {"lattice_constants_Å": {"HSE06": [3.525], "r²SCAN+rVV10": [3.524], "rev-vdW-DF2": [3.551]}, "bonds_in_HSE06_Å": {"Pt–S": [2.38]}, "band_gap_eV": {"HSE06": 2.69, "screened hybrid": 3.16, "r²SCAN+rVV10": 2.06, "rev-vdW-DF2": 1.76, "r²SCAN+rVV10 with spin–orbit coupling": 2.02, "G₀W₀ from r²SCAN, on HSE06's structure": 3.03}, "valence_band_from_the_vacuum_eV": {"HSE06": -7.02, "screened hybrid": -7.26, "r²SCAN+rVV10": -6.68, "rev-vdW-DF2": -6.56, "r²SCAN+rVV10 with spin–orbit coupling": -6.6}, "static_screening_length_in_r²SCAN+rVV10_Å": 37.1, "carriers_trapped_by_the_perfect_sheet": {"about": "In the same cells and methods, the sheet with no defect was searched for a pair of holes or of electrons that traps itself, from joined atoms and broken bonds, and in HSE06 for a single carrier, from a few distortions. A positive depth means that they are lower trapped than in the band, and a negative one that the state is metastable. No barrier to trapping was calculated, and none of this was checked against a measurement.", "states": [{"carriers": "an electron", "structure_in_HSE06": "No bond is made or broken. The largest moment is 0.37 μB, on Pt.", "transition": "(0/-1)", "below_the_conduction_band_eV": {"HSE06": -0.29, "screened hybrid": 0.0}}, {"carriers": "a hole", "structure_in_HSE06": "No bond is made or broken. The largest moment is 0.27 μB, on S.", "transition": "(+1/0)", "above_the_valence_band_eV": {"HSE06": -0.38}}]}, "formation_energy_eV_per_formula_unit": {"HSE06": -1.43, "r²SCAN+rVV10": -1.1, "rev-vdW-DF2": -0.99}}, "formation_energy_when_neutral_eV": {"from hcp Co and fcc Pt": {"HSE06": 0.96, "r²SCAN+rVV10": 0.73, "rev-vdW-DF2": 0.71}, "on the two limits": "They are lower bounds, since a guest's own compounds with the host's elements may form first, which can raise them by several eV.", "Pt-rich, with Co from hcp Co": {"HSE06": 0.96, "r²SCAN+rVV10": 0.73, "rev-vdW-DF2": 0.71}, "S-rich, with Co from hcp Co": {"HSE06": -0.47, "r²SCAN+rVV10": -0.37, "rev-vdW-DF2": -0.28}}, "charge_with_the_Fermi_level_at_mid_gap": {"HSE06": "-1", "screened hybrid": "-1", "r²SCAN+rVV10": "0 or -1", "rev-vdW-DF2": "-1"}, "charges_stable_within_the_gap": {"HSE06": [0, -1], "screened hybrid": [1, 0, -1]}, "charge_transition_levels": [{"transition": "(+1/0)", "from_the_vacuum_eV": {"HSE06": -7.1, "screened hybrid": -7.15, "r²SCAN+rVV10": -7.02, "rev-vdW-DF2": -6.88, "r²SCAN+rVV10 with spin–orbit coupling": -6.99}, "above_the_valence_band_eV": {"HSE06": -0.08, "screened hybrid": 0.11, "r²SCAN+rVV10": -0.34, "rev-vdW-DF2": -0.31, "r²SCAN+rVV10 with spin–orbit coupling": -0.39}, "below_the_conduction_band_eV": {"HSE06": 2.77, "screened hybrid": 3.05, "r²SCAN+rVV10": 2.4, "rev-vdW-DF2": 2.07, "r²SCAN+rVV10 with spin–orbit coupling": 2.41}}, {"transition": "(0/-1)", "from_the_vacuum_eV": {"HSE06": -5.8, "screened hybrid": -5.79, "r²SCAN+rVV10": -5.73, "rev-vdW-DF2": -5.78, "r²SCAN+rVV10 with spin–orbit coupling": -5.72}, "above_the_valence_band_eV": {"HSE06": 1.22, "screened hybrid": 1.48, "r²SCAN+rVV10": 0.95, "rev-vdW-DF2": 0.78, "r²SCAN+rVV10 with spin–orbit coupling": 0.88}, "below_the_conduction_band_eV": {"HSE06": 1.47, "screened hybrid": 1.69, "r²SCAN+rVV10": 1.11, "rev-vdW-DF2": 0.98, "r²SCAN+rVV10 with spin–orbit coupling": 1.14}}], "agreement_of_the_methods": "HSE06, r²SCAN+rVV10 and rev-vdW-DF2 agree on the sign of the formation energy from the elements, and span 0.25 eV, or 26% of the largest. HSE06, screened hybrid, r²SCAN+rVV10 and rev-vdW-DF2 agree on its charge at mid-gap, though a level lies close to there. From the vacuum, the 4 functionals' (+1/0) levels span 0.27 eV, or 10% of HSE06's gap. From the vacuum, the 4 functionals' (0/-1) levels span 0.07 eV, or 3% of HSE06's gap.", "states": [{"charge": 1, "method": "HSE06", "net_spin_μB": 0, "structure": "One Co lies on a site of Pt, with 6 S at 2.31 Å.", "largest_moments_μB": ["Co 1.72", "S -0.25", "S -0.25", "S -0.25", "S -0.25", "S -0.25", "S -0.25"], "Bader_charges_e": ["Co +0.91"], "one_electron_levels_in_the_gap_eV": {"HSE06": ["0.52: up, empty, 89% on S, 7% on Pt", "1.71 (×2): up, empty, 72% on S, 20% on Co, 9% on Pt", "2.12: down, empty, 61% on Co, 24% on S, 15% on Pt", "2.65: down, empty, 59% on S, 40% on Pt"], "r²SCAN+rVV10 with spin–orbit coupling": ["0.02: empty", "0.54: empty", "1.52 (×2): empty", "1.90 (×2): empty"]}, "charge_correction_eV": 0.82, "nearest_atoms": ["Co 0.00 0.00 0.00", "S 1.73 -1.00 1.15", "S 1.73 1.00 -1.15", "S -1.73 -1.00 1.15", "S 0.00 -2.00 -1.15", "S -1.73 1.00 -1.15", "S 0.00 2.00 1.15", "Pt 1.77 -3.06 0.00", "Pt 3.53 0.00 0.00", "Pt -3.53 0.00 0.00", "Pt -1.77 3.06 0.00", "Pt 1.77 3.06 0.00", "Pt -1.77 -3.06 0.00"], "next_states_found": [{"higher_by_eV": {"HSE06": 0.21}, "net_spin_μB": 2, "structure": "One Co lies on a site of Pt, with 6 S at 2.28 Å."}, {"higher_by_eV": {"HSE06": 0.66}, "net_spin_μB": 4, "structure": "One Co lies 0.26 Å along the normal and 0.32 Å sideways from a site of Pt, with 5 S at 2.29 Å. From it, that site's other neighbours are 1 S at 3.10 Å."}]}, {"charge": 0, "method": "HSE06", "net_spin_μB": 1, "structure": "One Co lies on a site of Pt, with 6 S at 2.31 Å.", "largest_moments_μB": ["Co 1.54", "S -0.09", "S -0.09", "S -0.09", "S -0.09", "S -0.09", "S -0.09"], "Bader_charges_e": ["Co +0.94"], "one_electron_levels_in_the_gap_eV": {"HSE06": ["0.12: up, filled, 89% on S, 9% on Pt", "1.91 (×2): up, empty, 67% on S, 24% on Co, 9% on Pt", "2.35: down, empty, 58% on Co, 25% on S, 17% on Pt"], "r²SCAN+rVV10 with spin–orbit coupling": ["0.70: empty", "1.60 (×2): empty", "1.97 (×2): empty"]}, "nearest_atoms": ["Co 0.00 0.00 0.00", "S 1.71 -0.99 1.19", "S -1.71 -0.99 1.19", "S 0.00 1.98 1.20", "S 1.71 0.99 -1.20", "S 0.00 -1.98 -1.19", "S -1.71 0.99 -1.20", "Pt -1.75 3.03 0.00", "Pt 3.50 0.00 0.00", "Pt 1.75 3.03 0.00", "Pt -3.50 0.00 0.00", "Pt 1.75 -3.03 0.00", "Pt -1.75 -3.03 0.00"]}, {"charge": -1, "method": "HSE06", "net_spin_μB": 0, "structure": "One Co lies on a site of Pt, with 6 S at 2.29 Å.", "Bader_charges_e": ["Co +0.84"], "one_electron_levels_in_the_gap_eV": {"HSE06": ["0.05 (×3): filled, 79% on S, 18% on Pt", "0.14 (×2): filled, 78% on S, 18% on Pt", "0.28: filled, 89% on S, 8% on Pt"], "r²SCAN+rVV10 with spin–orbit coupling": ["0.05 (×4): filled", "0.20 (×4): filled", "0.28 (×4): filled", "0.39 (×2): filled"]}, "charge_correction_eV": 0.82, "nearest_atoms": ["Co 0.00 0.00 0.00", "S 1.69 0.98 -1.19", "S 1.69 -0.98 1.19", "S 0.00 -1.96 -1.19", "S -1.69 0.98 -1.19", "S 0.00 1.96 1.20", "S -1.69 -0.98 1.20", "Pt -1.74 3.02 0.00", "Pt 1.74 -3.02 0.00", "Pt 3.49 0.00 0.00", "Pt -1.74 -3.02 0.00", "Pt -3.49 0.00 0.00", "Pt 1.74 3.02 0.00"], "next_states_found": [{"higher_by_eV": {"HSE06": 0.48}, "net_spin_μB": 2, "structure": "One Co lies on a site of Pt, with 6 S at 2.32 (×4) and 2.53 (×2) Å."}]}], "run_times": ["r²SCAN+rVV10 single point in our DFT code (36 atoms): 13 s on 4 vCPUs (AMD EPYC).", "r²SCAN+rVV10 rough relaxations of the search, up to eight in turn, in our DFT code, 17 runs (36 atoms): 31 to 1,089 s each on 4 vCPUs (AMD EPYC, Intel Xeon).", "relaxations with a learned potential, and not DFT (36 atoms): 9 s on one shared H100.", "relaxations with the learned potential PET-MAD, and not DFT (36 atoms): 71 s on 16 vCPUs (AMD EPYC).", "r²SCAN+rVV10 single point in our DFT code, 6 runs (75 atoms): 23 to 139 s each on 16 vCPUs (AMD EPYC, AMD EPYC 9755, Intel Xeon).", "r²SCAN+rVV10 relaxation in our DFT code, 13 runs (75 atoms): 27 to 377 s each on 16 vCPUs (AMD EPYC, AMD EPYC 9755, Intel Xeon).", "HSE06 single point in our DFT code (75 atoms): 12 s on one H200.", "HSE06 relaxation in our DFT code, 10 runs (75 atoms): 9 to 35 s each on one H200.", "HSE06 relaxation in our DFT code, 3 runs (75 atoms): 451 to 623 s each on 16 vCPUs (AMD EPYC, Intel Xeon).", "HSE06 relaxation in our DFT code, 4 runs (75 atoms): 13 to 61 s each on one H100.", "HSE06 search for a lower electronic state in our DFT code (75 atoms): 603 s on 32 vCPUs (AMD EPYC).", "r²SCAN+rVV10 search for a lower electronic state in our DFT code, 4 runs (75 atoms): 153 to 651 s each on 16 vCPUs (AMD EPYC, AMD EPYC 9755, Intel Xeon).", "screened hybrid single point in our DFT code (75 atoms): 20 s on one H200.", "screened hybrid single point with a search for a lower electronic state in our DFT code, 2 runs (75 atoms): 79 to 86 s each on one H100.", "rev-vdW-DF2 single point in our DFT code (75 atoms): 12 s on 16 vCPUs (AMD EPYC).", "rev-vdW-DF2 relaxation with a search for a lower electronic state in our DFT code, 4 runs (75 atoms): 32 to 213 s each on 16 vCPUs (AMD EPYC, AMD EPYC 9755, Intel Xeon).", "r²SCAN+rVV10 spin–orbit single point in our DFT code (75 atoms): 12 s on one H200.", "r²SCAN+rVV10 spin–orbit single point with a search for a lower electronic state in our DFT code, 2 runs (75 atoms): 26 s each on one H100.", "HSE06 search for a lower electronic state in our DFT code (75 atoms): 57 s on one H100.", "HSE06 search for a lower electronic state in our DFT code, 3 runs (75 atoms): 28 to 33 s each on one H200.", "screened hybrid single point with a search for a lower electronic state in our DFT code, 2 runs (75 atoms): 27 to 77 s each on one H200.", "r²SCAN+rVV10 spin–orbit single point with a search for a lower electronic state in our DFT code, 2 runs (75 atoms): 15 to 19 s each on one H200."]}